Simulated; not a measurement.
{"formula": "BiCdO2Cl", "space_group": "P2_1/m", "property": "the gap and the moments in a hybrid functional", "method": {"name": "a hybrid functional, starting from the crystal as relaxed in r²SCAN+rVV10", "program": "dft", "settings": {"hybrid": "PBE0"}, "run_in": "PBE0", "as_run": ["The DFT code calculated the crystal as relaxed in r²SCAN+rVV10, with no atom moved, in PBE0, which has 25% exact exchange at every range, with the rest of exchange and correlation from PBE."], "in_general": "Bands and any moments are made self-consistent in the hybrid from the ground state's magnetic order, with atoms held and without spin–orbit coupling. The less a crystal screens, the more exact exchange it needs. In our tests against 125 nonmagnetic solids' measured gaps, HSE06 was mostly nearer where PBE0 gave under 5 eV, which averaged 0.5 too wide. PBE0 was nearer above. Beyond 6.5 eV both fell short. The DFT code gives the levels and the moments, and our own scripts find the band edges among them.", "caveats": ["Spin–orbit coupling, which is left out, may narrow this gap. In our tests on 266 insulators with bismuth, pooled over methods from PBE and r²SCAN to hybrids and G₀W₀, it took 0.45 eV off the gap in the median, and up to 1.7."]}, "notes": ["The DFT code calculated the crystal as relaxed in r²SCAN+rVV10, with no atom moved, in PBE0, which has 25% exact exchange at every range, with the rest of exchange and correlation from PBE."], "values": {"band_gap_by_PBE0_in_eV": 4.88}, "structure": {"cell": {"a": 6.035, "b": 4.132, "c": 7.586, "beta": 101.66}, "sites": [["Bi", "2e", 0.193, 0.25, 0.406], ["Cd", "2e", 0.1616, 0.25, 0.9083], ["O", "2e", 0.956, 0.25, 0.5921], ["O", "2e", 0.9876, 0.25, 0.1467], ["Cl", "2e", 0.5448, 0.25, 0.8171]], "relaxed_in": "r²SCAN+rVV10", "starting_structure": "a measured one from the Crystallography Open Database"}, "notes_on_the_results": {"notes": ["Band gap (PBE0): 4.88 eV, indirect, from a point near k = (0.19, 0, 0.23) to the zone-boundary point k = (0, 0, 0.5). At their nearest, the two edges' k-points lie 0.28 Å⁻¹ apart. The least direct gap is 4.99 eV, at the zone-boundary point k = (0, 0, 0.5). Spin–orbit coupling, which is left out, may narrow this gap. In our tests on 266 insulators with bismuth, pooled over methods from PBE and r²SCAN to hybrids and G₀W₀, it took 0.45 eV off the gap in the median, and up to 1.7. r²SCAN+rVV10's own gap is 3.47 eV, and its least direct gap is 3.57 eV. Here k is in the reciprocal axes of the conventional cell."]}, "run_times": {"this_calculation": ["PBE0 single point with band energies (10 atoms, 45 k-points, bands at 11 k-points): 29 s on 16 vCPUs (Intel Xeon)."]}}